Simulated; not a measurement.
{"formula": "Ca3PtIn3Sn2", "space_group": "P-62m", "property": "Mössbauer parameters", "of": {"nucleus": "119Sn"}, "method": {"name": "r²SCAN", "program": "dft", "known_error": "In our tests its isomer shifts missed 27 measured ones by 0.12 mm/s on average, and its splittings were typically a quarter off, and too large for tin(II)."}, "notes": ["The parameters are for atoms at rest. Velocities are for the γ ray of 23.87 keV. The splitting has the sign of eQVzz, for the excited level's tabulated quadrupole moment Q of −132 mb (Stone, IAEA, INDC(NDS)-0833, 2021).", "The isomer shift is against CaSnO₃ or SnO₂, from the density at the nucleus by a straight line that is fitted to the measured shifts of 27 sites. How well it ranks similar crystals hasn't been tested.", "Spin–orbit coupling is left out, which can move the gradients at and beside Pt, In and Sn. In our tests it moved some heavy elements' by next to nothing, and Bi's in Bi₂Se₃ by over half."], "structure": {"cell": {"a": 7.605, "c": 4.522}, "sites": [["Ca", "3f", 0.4023, 0, 0], ["Pt", "1a", 0, 0, 0], ["In", "3g", 0.7653, 0, 0.5], ["Sn", "2d", "1/3", "2/3", 0.5]], "relaxed_in": "r²SCAN", "starting_structure": "a calculated one from the Alexandria database"}, "values": {"sites": {"Sn": {"isomer_shift_mm_per_s": 1.95, "quadrupole_splitting_mm_per_s": 1.84, "Vzz_1e21_V_per_m2": -22.2, "asymmetry": 0, "Vzz_axis": "along c"}}}, "ground_state": {"method": "r²SCAN", "program": "dft", "energy_above_hull_meV_per_atom": 0, "magnetic_order": "none"}, "notes_on_the_results": {"notes": ["By Löwdin's projections, Sn's valence shell holds 1.33 s and 3.15 p electrons, of which the p orbital along the axis of Vzz holds 1.28 electrons, and the two across it 0.94 each on average. These counts move charge from anions to cations, so they compare only between sites with like neighbours, and to about 0.03 electron. In our tests such counts followed large changes of a gradient, but not always those of about 10%. In a few test crystals an s electron was worth about +3.6 mm/s of shift, and a p electron −0.4."]}, "run_times": {"this_property": ["r²SCAN single point with electric field gradients (9 atoms, 2,178 k-points): 22 s on 16 vCPUs (AMD EPYC).", "r²SCAN single point with electric field gradients (9 atoms, 1,134 k-points): 40 s on 4 vCPUs (AMD EPYC).", "r²SCAN single point (9 atoms, 539 k-points): 31 s on 4 vCPUs (AMD EPYC).", "Together these used 11 vCPU-minutes."]}}